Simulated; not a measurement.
{"series": "A molecule breaks one of a surface atom's bonds (the etchant: H₂O; the proton's relay: none; the atom's end groups: (OH)₃; the atom's bonds to the solid: 1; the earlier steps: 2 × H₂O; the kind of bond: one to the solid)", "what_changes": "the surface and its site", "about": "These values are gathered from the members' own records, and the series may have further members that aren't given here. A pair of members is compared in the methods that have both. The methods disagree on it if two put it in opposite orders, each by more than any stated margin, and it's otherwise too close to tell if one is within that margin. Signs are counted likewise. A percentage is null where the mean size is within the margin. Agreement between methods doesn't show that they're right.", "quantities": [{"quantity": "the barrier from the lowest earlier minimum on the surface to the saddle, in eV", "methods_and_checks": ["Plane-wave PAW DFT on slabs in the DFT code, with no zero-point terms. A learned potential proposed the structures, r²SCAN+rVV10 converged them, and any other method is a single point on those. Where 17 saddles from the same search were set against experiments, mostly for small molecules on silicon and metals, r²SCAN+rVV10's energy from the gas was off by 0.38 eV on average (70% of their mean size), and too low in 16. Against seven measured activation energies of eliminations from silanes, halodisilanes and germanes in the gas, r²SCAN+rVV10 with zero-point terms was off by 0.18 eV on average (8%), and missed our mark on the changes between like reactions (0.28 eV off, or about 100% of their mean size). On those molecules ωB97M-V (7%) and CCSD(T) (5%) met our marks. The highest step of one atom's removal didn't predict the measured activation energies of eight whole etches of Si and SiO₂, and missed our mark. Three of those, all by halogens or their atoms, had a stage for which no path to a stable product was found, and the other five were off by 0.8 eV on average (about 80%). RPBE has no dispersion term, so can put a state that dispersion binds, as it does a large adsorbed molecule, far too high. The methods' agreement is therefore also counted without it. A value “on a cluster” is a hybrid's on the slab, corrected to the named method on a cluster that is cut from it, and so isn't independent of that hybrid's."], "members": [{"member": "Si(100)-(2×1), with one H on each dimer atom; site 1; (*Si)Si(OH)₃; bond to *Si (a back bond)", "note": "Its own record lists a doubt. Earlier steps left its group in a pit, and the value includes the relief of any strain there.", "r²SCAN+rVV10": 1.38, "CCSD(T) on a cluster": 1.59, "HSE06-D3(BJ)": 1.39, "rev-vdW-DF2": 1.39, "RPBE": 1.43, "ωB97M-V": 1.51}, {"member": "Si₀.₅Ge₀.₅(100)-(2×1), with one H on each dimer atom; site 1; (*Ge)Ge(OH)₃; bond to *Ge (a back bond)", "note": "Its own record lists a doubt. Earlier steps left its group in a pit, and the value includes the relief of any strain there.", "r²SCAN+rVV10": 1.63, "CCSD(T) on a cluster": 1.91, "HSE06-D3(BJ)": 1.65, "rev-vdW-DF2": 1.6, "RPBE": 1.57, "ωB97M-V": 1.86}, {"member": "β-Si₃N₄(0001) with 6.0 NH₂ and 6.0 NH per nm²; site 1; (*N)Si(OH)₃; bond to *N (a back bond)", "note": "Its own record lists a doubt.", "r²SCAN+rVV10": 1.76, "CCSD(T) on a cluster": 1.88, "HSE06-D3(BJ)": 1.88, "rev-vdW-DF2": 1.75, "RPBE": 1.93, "ωB97M-V": 1.83}], "agreement": {"margin": 0.03, "all methods but CCSD(T) on a cluster and RPBE": {"on_each_member's_sign": {"agree": 3, "disagree": 0}, "on_each_pair's_order": {"agree": 2, "disagree": 0, "too_close_to_tell": 1}}, "all methods": {"on_each_member's_sign": {"agree": 3, "disagree": 0}, "on_each_pair's_order": {"agree": 2, "disagree": 0, "too_close_to_tell": 1}}, "HSE06-D3(BJ) against r²SCAN+rVV10": {"on_each_member's_sign": {"agree": 3, "disagree": 0}, "on_each_pair's_order": {"agree": 3, "disagree": 0}, "mean_difference": 0.05, "mean_absolute_difference_as_percent_of_the_mean_size": 3.1, "mean_absolute_difference_in_changes_between_members_as_percent_of_their_mean_size": 28.9}, "rev-vdW-DF2 against r²SCAN+rVV10": {"on_each_member's_sign": {"agree": 3, "disagree": 0}, "on_each_pair's_order": {"agree": 3, "disagree": 0}, "mean_difference": -0.01, "mean_absolute_difference_as_percent_of_the_mean_size": 1.0, "mean_absolute_difference_in_changes_between_members_as_percent_of_their_mean_size": 10.5}, "ωB97M-V against r²SCAN+rVV10": {"on_each_member's_sign": {"agree": 3, "disagree": 0}, "on_each_pair's_order": {"agree": 2, "disagree": 0, "too_close_to_tell": 1}, "mean_difference": 0.143, "mean_absolute_difference_as_percent_of_the_mean_size": 9.0, "mean_absolute_difference_in_changes_between_members_as_percent_of_their_mean_size": 42.1}, "CCSD(T) on a cluster against r²SCAN+rVV10": {"on_each_member's_sign": {"agree": 3, "disagree": 0}, "on_each_pair's_order": {"agree": 2, "disagree": 0, "too_close_to_tell": 1}, "mean_difference": 0.203, "mean_absolute_difference_as_percent_of_the_mean_size": 12.8, "mean_absolute_difference_in_changes_between_members_as_percent_of_their_mean_size": 42.1}, "RPBE against r²SCAN+rVV10": {"on_each_member's_sign": {"agree": 3, "disagree": 0}, "on_each_pair's_order": {"agree": 3, "disagree": 0}, "mean_difference": 0.0533, "mean_absolute_difference_as_percent_of_the_mean_size": 5.9, "mean_absolute_difference_in_changes_between_members_as_percent_of_their_mean_size": 60.5}}}, {"quantity": "the largest rise on the whole way from the reactants to the products, any desorption included, in eV", "methods_and_checks": ["Plane-wave PAW DFT on slabs in the DFT code, with no zero-point terms. A learned potential proposed the structures, r²SCAN+rVV10 converged them, and any other method is a single point on those. Where 17 saddles from the same search were set against experiments, mostly for small molecules on silicon and metals, r²SCAN+rVV10's energy from the gas was off by 0.38 eV on average (70% of their mean size), and too low in 16. Against seven measured activation energies of eliminations from silanes, halodisilanes and germanes in the gas, r²SCAN+rVV10 with zero-point terms was off by 0.18 eV on average (8%), and missed our mark on the changes between like reactions (0.28 eV off, or about 100% of their mean size). On those molecules ωB97M-V (7%) and CCSD(T) (5%) met our marks. The highest step of one atom's removal didn't predict the measured activation energies of eight whole etches of Si and SiO₂, and missed our mark. Three of those, all by halogens or their atoms, had a stage for which no path to a stable product was found, and the other five were off by 0.8 eV on average (about 80%). RPBE has no dispersion term, so can put a state that dispersion binds, as it does a large adsorbed molecule, far too high. The methods' agreement is therefore also counted without it. A value “on a cluster” is a hybrid's on the slab, corrected to the named method on a cluster that is cut from it, and so isn't independent of that hybrid's."], "members": [{"member": "Si(100)-(2×1), with one H on each dimer atom; site 1; (*Si)Si(OH)₃; bond to *Si (a back bond)", "note": "Its own record lists a doubt. Earlier steps left its group in a pit, and the value includes the relief of any strain there.", "r²SCAN+rVV10": 1.38, "CCSD(T) on a cluster": 1.59, "HSE06-D3(BJ)": 1.39, "rev-vdW-DF2": 1.39, "RPBE": 1.43, "ωB97M-V": 1.51}, {"member": "Si₀.₅Ge₀.₅(100)-(2×1), with one H on each dimer atom; site 1; (*Ge)Ge(OH)₃; bond to *Ge (a back bond)", "note": "Its own record lists a doubt. Earlier steps left its group in a pit, and the value includes the relief of any strain there.", "r²SCAN+rVV10": 1.63, "CCSD(T) on a cluster": 1.91, "HSE06-D3(BJ)": 1.65, "rev-vdW-DF2": 1.6, "RPBE": 1.57, "ωB97M-V": 1.86}, {"member": "β-Si₃N₄(0001) with 6.0 NH₂ and 6.0 NH per nm²; site 1; (*N)Si(OH)₃; bond to *N (a back bond)", "note": "Its own record lists a doubt.", "r²SCAN+rVV10": 1.76, "CCSD(T) on a cluster": 1.88, "HSE06-D3(BJ)": 1.88, "rev-vdW-DF2": 1.75, "RPBE": 1.93, "ωB97M-V": 1.83}], "agreement": {"margin": 0.03, "all methods but CCSD(T) on a cluster and RPBE": {"on_each_member's_sign": {"agree": 3, "disagree": 0}, "on_each_pair's_order": {"agree": 2, "disagree": 0, "too_close_to_tell": 1}}, "all methods": {"on_each_member's_sign": {"agree": 3, "disagree": 0}, "on_each_pair's_order": {"agree": 2, "disagree": 0, "too_close_to_tell": 1}}, "HSE06-D3(BJ) against r²SCAN+rVV10": {"on_each_member's_sign": {"agree": 3, "disagree": 0}, "on_each_pair's_order": {"agree": 3, "disagree": 0}, "mean_difference": 0.05, "mean_absolute_difference_as_percent_of_the_mean_size": 3.1, "mean_absolute_difference_in_changes_between_members_as_percent_of_their_mean_size": 28.9}, "rev-vdW-DF2 against r²SCAN+rVV10": {"on_each_member's_sign": {"agree": 3, "disagree": 0}, "on_each_pair's_order": {"agree": 3, "disagree": 0}, "mean_difference": -0.01, "mean_absolute_difference_as_percent_of_the_mean_size": 1.0, "mean_absolute_difference_in_changes_between_members_as_percent_of_their_mean_size": 10.5}, "ωB97M-V against r²SCAN+rVV10": {"on_each_member's_sign": {"agree": 3, "disagree": 0}, "on_each_pair's_order": {"agree": 2, "disagree": 0, "too_close_to_tell": 1}, "mean_difference": 0.143, "mean_absolute_difference_as_percent_of_the_mean_size": 9.0, "mean_absolute_difference_in_changes_between_members_as_percent_of_their_mean_size": 42.1}, "CCSD(T) on a cluster against r²SCAN+rVV10": {"on_each_member's_sign": {"agree": 3, "disagree": 0}, "on_each_pair's_order": {"agree": 2, "disagree": 0, "too_close_to_tell": 1}, "mean_difference": 0.203, "mean_absolute_difference_as_percent_of_the_mean_size": 12.8, "mean_absolute_difference_in_changes_between_members_as_percent_of_their_mean_size": 42.1}, "RPBE against r²SCAN+rVV10": {"on_each_member's_sign": {"agree": 3, "disagree": 0}, "on_each_pair's_order": {"agree": 3, "disagree": 0}, "mean_difference": 0.0533, "mean_absolute_difference_as_percent_of_the_mean_size": 5.9, "mean_absolute_difference_in_changes_between_members_as_percent_of_their_mean_size": 60.5}}}, {"quantity": "the saddle's energy from the gas, in eV", "methods_and_checks": ["Plane-wave PAW DFT on slabs in the DFT code, with no zero-point terms. A learned potential proposed the structures, r²SCAN+rVV10 converged them, and any other method is a single point on those. Where 17 saddles from the same search were set against experiments, mostly for small molecules on silicon and metals, r²SCAN+rVV10's energy from the gas was off by 0.38 eV on average (70% of their mean size), and too low in 16. Against seven measured activation energies of eliminations from silanes, halodisilanes and germanes in the gas, r²SCAN+rVV10 with zero-point terms was off by 0.18 eV on average (8%), and missed our mark on the changes between like reactions (0.28 eV off, or about 100% of their mean size). On those molecules ωB97M-V (7%) and CCSD(T) (5%) met our marks. The highest step of one atom's removal didn't predict the measured activation energies of eight whole etches of Si and SiO₂, and missed our mark. Three of those, all by halogens or their atoms, had a stage for which no path to a stable product was found, and the other five were off by 0.8 eV on average (about 80%). RPBE has no dispersion term, so can put a state that dispersion binds, as it does a large adsorbed molecule, far too high. The methods' agreement is therefore also counted without it. A value “on a cluster” is a hybrid's on the slab, corrected to the named method on a cluster that is cut from it, and so isn't independent of that hybrid's."], "members": [{"member": "Si(100)-(2×1), with one H on each dimer atom; site 1; (*Si)Si(OH)₃; bond to *Si (a back bond)", "note": "Its own record lists a doubt. Earlier steps left its group in a pit, and the value includes the relief of any strain there.", "r²SCAN+rVV10": 0.91, "CCSD(T) on a cluster": 1.17, "HSE06-D3(BJ)": 0.96, "rev-vdW-DF2": 0.98, "RPBE": 1.27, "ωB97M-V": 1.07}, {"member": "Si₀.₅Ge₀.₅(100)-(2×1), with one H on each dimer atom; site 1; (*Ge)Ge(OH)₃; bond to *Ge (a back bond)", "note": "Its own record lists a doubt. Earlier steps left its group in a pit, and the value includes the relief of any strain there.", "r²SCAN+rVV10": 1.14, "CCSD(T) on a cluster": 1.48, "HSE06-D3(BJ)": 1.21, "rev-vdW-DF2": 1.16, "RPBE": 1.39, "ωB97M-V": 1.42}, {"member": "β-Si₃N₄(0001) with 6.0 NH₂ and 6.0 NH per nm²; site 1; (*N)Si(OH)₃; bond to *N (a back bond)", "note": "Its own record lists a doubt.", "r²SCAN+rVV10": 1.11, "CCSD(T) on a cluster": 1.32, "HSE06-D3(BJ)": 1.29, "rev-vdW-DF2": 1.16, "RPBE": 1.66, "ωB97M-V": 1.26}], "agreement": {"margin": 0.03, "all methods but CCSD(T) on a cluster and RPBE": {"on_each_member's_sign": {"agree": 3, "disagree": 0}, "on_each_pair's_order": {"agree": 2, "disagree": 1}}, "all methods": {"on_each_member's_sign": {"agree": 3, "disagree": 0}, "on_each_pair's_order": {"agree": 2, "disagree": 1}}, "HSE06-D3(BJ) against r²SCAN+rVV10": {"on_each_member's_sign": {"agree": 3, "disagree": 0}, "on_each_pair's_order": {"agree": 2, "disagree": 0, "too_close_to_tell": 1}, "mean_difference": 0.1, "mean_absolute_difference_as_percent_of_the_mean_size": 9.5, "mean_absolute_difference_in_changes_between_members_as_percent_of_their_mean_size": 56.5}, "rev-vdW-DF2 against r²SCAN+rVV10": {"on_each_member's_sign": {"agree": 3, "disagree": 0}, "on_each_pair's_order": {"agree": 2, "disagree": 0, "too_close_to_tell": 1}, "mean_difference": 0.0467, "mean_absolute_difference_as_percent_of_the_mean_size": 4.4, "mean_absolute_difference_in_changes_between_members_as_percent_of_their_mean_size": 21.7}, "ωB97M-V against r²SCAN+rVV10": {"on_each_member's_sign": {"agree": 3, "disagree": 0}, "on_each_pair's_order": {"agree": 2, "disagree": 0, "too_close_to_tell": 1}, "mean_difference": 0.197, "mean_absolute_difference_as_percent_of_the_mean_size": 18.7, "mean_absolute_difference_in_changes_between_members_as_percent_of_their_mean_size": 56.5}, "CCSD(T) on a cluster against r²SCAN+rVV10": {"on_each_member's_sign": {"agree": 3, "disagree": 0}, "on_each_pair's_order": {"agree": 2, "disagree": 0, "too_close_to_tell": 1}, "mean_difference": 0.27, "mean_absolute_difference_as_percent_of_the_mean_size": 25.6, "mean_absolute_difference_in_changes_between_members_as_percent_of_their_mean_size": 56.5}, "RPBE against r²SCAN+rVV10": {"on_each_member's_sign": {"agree": 3, "disagree": 0}, "on_each_pair's_order": {"agree": 2, "disagree": 0, "too_close_to_tell": 1}, "mean_difference": 0.387, "mean_absolute_difference_as_percent_of_the_mean_size": 36.7, "mean_absolute_difference_in_changes_between_members_as_percent_of_their_mean_size": 130.4}}}, {"quantity": "the adsorption energy, in eV", "methods_and_checks": ["Plane-wave PAW DFT on slabs in the DFT code, with no zero-point terms. A learned potential proposed the structures, r²SCAN+rVV10 converged them, and any other method is a single point on those. Where 17 saddles from the same search were set against experiments, mostly for small molecules on silicon and metals, r²SCAN+rVV10's energy from the gas was off by 0.38 eV on average (70% of their mean size), and too low in 16. Against seven measured activation energies of eliminations from silanes, halodisilanes and germanes in the gas, r²SCAN+rVV10 with zero-point terms was off by 0.18 eV on average (8%), and missed our mark on the changes between like reactions (0.28 eV off, or about 100% of their mean size). On those molecules ωB97M-V (7%) and CCSD(T) (5%) met our marks. The highest step of one atom's removal didn't predict the measured activation energies of eight whole etches of Si and SiO₂, and missed our mark. Three of those, all by halogens or their atoms, had a stage for which no path to a stable product was found, and the other five were off by 0.8 eV on average (about 80%). RPBE has no dispersion term, so can put a state that dispersion binds, as it does a large adsorbed molecule, far too high. The methods' agreement is therefore also counted without it. A value “on a cluster” is a hybrid's on the slab, corrected to the named method on a cluster that is cut from it, and so isn't independent of that hybrid's."], "members": [{"member": "Si(100)-(2×1), with one H on each dimer atom; site 1; (*Si)Si(OH)₃; bond to *Si (a back bond)", "note": "Its own record lists a doubt. Earlier steps left its group in a pit, and the value includes the relief of any strain there.", "r²SCAN+rVV10": -0.47, "CCSD(T) on a cluster": -0.42, "HSE06-D3(BJ)": -0.42, "rev-vdW-DF2": -0.42, "RPBE": -0.16, "ωB97M-V": -0.43}, {"member": "Si₀.₅Ge₀.₅(100)-(2×1), with one H on each dimer atom; site 1; (*Ge)Ge(OH)₃; bond to *Ge (a back bond)", "note": "Its own record lists a doubt. Earlier steps left its group in a pit, and the value includes the relief of any strain there.", "r²SCAN+rVV10": -0.48, "CCSD(T) on a cluster": -0.43, "HSE06-D3(BJ)": -0.44, "rev-vdW-DF2": -0.43, "RPBE": -0.18, "ωB97M-V": -0.44}, {"member": "β-Si₃N₄(0001) with 6.0 NH₂ and 6.0 NH per nm²; site 1; (*N)Si(OH)₃; bond to *N (a back bond)", "note": "Its own record lists a doubt.", "r²SCAN+rVV10": -0.65, "CCSD(T) on a cluster": -0.56, "HSE06-D3(BJ)": -0.59, "rev-vdW-DF2": -0.59, "RPBE": -0.27, "ωB97M-V": -0.57}], "agreement": {"margin": 0.03, "all methods but CCSD(T) on a cluster and RPBE": {"on_each_member's_sign": {"agree": 3, "disagree": 0}, "on_each_pair's_order": {"agree": 2, "disagree": 0, "too_close_to_tell": 1}}, "all methods": {"on_each_member's_sign": {"agree": 3, "disagree": 0}, "on_each_pair's_order": {"agree": 2, "disagree": 0, "too_close_to_tell": 1}}, "HSE06-D3(BJ) against r²SCAN+rVV10": {"on_each_member's_sign": {"agree": 3, "disagree": 0}, "on_each_pair's_order": {"agree": 2, "disagree": 0, "too_close_to_tell": 1}, "mean_difference": 0.05, "mean_absolute_difference_as_percent_of_the_mean_size": 9.4, "mean_absolute_difference_in_changes_between_members_as_percent_of_their_mean_size": 11.1}, "rev-vdW-DF2 against r²SCAN+rVV10": {"on_each_member's_sign": {"agree": 3, "disagree": 0}, "on_each_pair's_order": {"agree": 2, "disagree": 0, "too_close_to_tell": 1}, "mean_difference": 0.0533, "mean_absolute_difference_as_percent_of_the_mean_size": 10.0, "mean_absolute_difference_in_changes_between_members_as_percent_of_their_mean_size": 5.6}, "ωB97M-V against r²SCAN+rVV10": {"on_each_member's_sign": {"agree": 3, "disagree": 0}, "on_each_pair's_order": {"agree": 2, "disagree": 0, "too_close_to_tell": 1}, "mean_difference": 0.0533, "mean_absolute_difference_as_percent_of_the_mean_size": 10.0, "mean_absolute_difference_in_changes_between_members_as_percent_of_their_mean_size": 22.2}, "CCSD(T) on a cluster against r²SCAN+rVV10": {"on_each_member's_sign": {"agree": 3, "disagree": 0}, "on_each_pair's_order": {"agree": 2, "disagree": 0, "too_close_to_tell": 1}, "mean_difference": 0.0633, "mean_absolute_difference_as_percent_of_the_mean_size": 11.9, "mean_absolute_difference_in_changes_between_members_as_percent_of_their_mean_size": 22.2}, "RPBE against r²SCAN+rVV10": {"on_each_member's_sign": {"agree": 3, "disagree": 0}, "on_each_pair's_order": {"agree": 2, "disagree": 0, "too_close_to_tell": 1}, "mean_difference": 0.33, "mean_absolute_difference_as_percent_of_the_mean_size": 61.9, "mean_absolute_difference_in_changes_between_members_as_percent_of_their_mean_size": 44.4}}}, {"quantity": "the reaction energy, in eV", "methods_and_checks": ["Plane-wave PAW DFT on slabs in the DFT code, with no zero-point terms. A learned potential proposed the structures, r²SCAN+rVV10 converged them, and any other method is a single point on those. Where 17 saddles from the same search were set against experiments, mostly for small molecules on silicon and metals, r²SCAN+rVV10's energy from the gas was off by 0.38 eV on average (70% of their mean size), and too low in 16. Against seven measured activation energies of eliminations from silanes, halodisilanes and germanes in the gas, r²SCAN+rVV10 with zero-point terms was off by 0.18 eV on average (8%), and missed our mark on the changes between like reactions (0.28 eV off, or about 100% of their mean size). On those molecules ωB97M-V (7%) and CCSD(T) (5%) met our marks. The highest step of one atom's removal didn't predict the measured activation energies of eight whole etches of Si and SiO₂, and missed our mark. Three of those, all by halogens or their atoms, had a stage for which no path to a stable product was found, and the other five were off by 0.8 eV on average (about 80%). RPBE has no dispersion term, so can put a state that dispersion binds, as it does a large adsorbed molecule, far too high. The methods' agreement is therefore also counted without it. A value “on a cluster” is a hybrid's on the slab, corrected to the named method on a cluster that is cut from it, and so isn't independent of that hybrid's."], "members": [{"member": "Si(100)-(2×1), with one H on each dimer atom; site 1; (*Si)Si(OH)₃; bond to *Si (a back bond)", "note": "Its own record lists a doubt. Earlier steps left its group in a pit, and the value includes the relief of any strain there.", "r²SCAN+rVV10": -1.1, "CCSD(T) on a cluster": -1.1, "HSE06-D3(BJ)": -0.88, "rev-vdW-DF2": -0.99, "RPBE": -1.63, "ωB97M-V": -1.09}, {"member": "Si₀.₅Ge₀.₅(100)-(2×1), with one H on each dimer atom; site 1; (*Ge)Ge(OH)₃; bond to *Ge (a back bond)", "note": "Its own record lists a doubt. Earlier steps left its group in a pit, and the value includes the relief of any strain there.", "r²SCAN+rVV10": 0.24, "CCSD(T) on a cluster": 0.22, "HSE06-D3(BJ)": 0.39, "rev-vdW-DF2": 0.33, "RPBE": -0.36, "ωB97M-V": 0.26}, {"member": "β-Si₃N₄(0001) with 6.0 NH₂ and 6.0 NH per nm²; site 1; (*N)Si(OH)₃; bond to *N (a back bond)", "note": "Its own record lists a doubt.", "r²SCAN+rVV10": -0.08, "CCSD(T) on a cluster": -0.07, "HSE06-D3(BJ)": 0.02, "rev-vdW-DF2": -0.08, "RPBE": -0.88, "ωB97M-V": -0.06}], "agreement": {"margin": 0.03, "all methods but CCSD(T) on a cluster and RPBE": {"on_each_member's_sign": {"agree": 2, "disagree": 0, "too_close_to_tell": 1}, "on_each_pair's_order": {"agree": 3, "disagree": 0}}, "all methods": {"on_each_member's_sign": {"agree": 1, "disagree": 1, "too_close_to_tell": 1}, "on_each_pair's_order": {"agree": 3, "disagree": 0}}, "HSE06-D3(BJ) against r²SCAN+rVV10": {"on_each_member's_sign": {"agree": 2, "disagree": 0, "too_close_to_tell": 1}, "on_each_pair's_order": {"agree": 3, "disagree": 0}, "mean_difference": 0.157, "mean_absolute_difference_as_percent_of_the_mean_size": 33.1, "mean_absolute_difference_in_changes_between_members_as_percent_of_their_mean_size": 9.0}, "rev-vdW-DF2 against r²SCAN+rVV10": {"on_each_member's_sign": {"agree": 3, "disagree": 0}, "on_each_pair's_order": {"agree": 3, "disagree": 0}, "mean_difference": 0.0667, "mean_absolute_difference_as_percent_of_the_mean_size": 14.1, "mean_absolute_difference_in_changes_between_members_as_percent_of_their_mean_size": 8.2}, "ωB97M-V against r²SCAN+rVV10": {"on_each_member's_sign": {"agree": 3, "disagree": 0}, "on_each_pair's_order": {"agree": 3, "disagree": 0}, "mean_difference": 0.0167, "mean_absolute_difference_as_percent_of_the_mean_size": 3.5, "mean_absolute_difference_in_changes_between_members_as_percent_of_their_mean_size": 0.7}, "CCSD(T) on a cluster against r²SCAN+rVV10": {"on_each_member's_sign": {"agree": 3, "disagree": 0}, "on_each_pair's_order": {"agree": 3, "disagree": 0}, "mean_difference": -0.00333, "mean_absolute_difference_as_percent_of_the_mean_size": 2.1, "mean_absolute_difference_in_changes_between_members_as_percent_of_their_mean_size": 2.2}, "RPBE against r²SCAN+rVV10": {"on_each_member's_sign": {"agree": 2, "disagree": 1}, "on_each_pair's_order": {"agree": 3, "disagree": 0}, "mean_difference": -0.643, "mean_absolute_difference_as_percent_of_the_mean_size": 135.9, "mean_absolute_difference_in_changes_between_members_as_percent_of_their_mean_size": 20.1}}}]}